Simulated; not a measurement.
{"formula": "Mg2Pd4Ga3", "space_group": "C2/m", "property": "plasma frequency and Fermi velocity", "method": {"name": "r²SCAN", "program": "The DFT code and BoltzTraP2 26.3.1", "known_error": "In our tests on 28 metals, its plasma frequencies missed the measured ones by 13% in the median and were mostly too high, most of all in the magnets Fe and FeSn, at 1.7 and 2.6 times the measured."}, "notes": ["BoltzTraP2 interpolated the bands from 1045 irreducible k-points. The sums over the Fermi surface are at 300 K, without spin–orbit coupling. The plasma frequency is Drude's, unscreened. All electrons are taken to have one mean free path λ, which isn't calculated. Correlations that make electrons heavier are left out."], "structure": {"cell": {"a": 7.607, "b": 4.486, "c": 8.358, "beta": 100.18}, "sites": [["Mg", "4i", 0.3685, 0, 0.225], ["Pd", "4i", 0.0494, 0, 0.3242], ["Pd", "4i", 0.3162, 0, 0.8985], ["Ga", "2a", 0, 0, 0], ["Ga", "4i", 0.2646, 0, 0.5914]], "relaxed_in": "r²SCAN", "starting_structure": "a calculated one from the Alexandria database"}, "values": {"plasma_frequency_eV": 5.87, "rms_fermi_velocity_1e5_m_per_s": 7.78, "resistivity_times_mean_free_path_1e-16_ohm_m2": 12.1, "lowest_plasma_frequency_eV": 4.99, "highest_plasma_frequency_eV": 6.76, "resistivity_times_mean_free_path_along_best_axis_1e-16_ohm_m2": 9.6, "resistivity_times_mean_free_path_along_worst_axis_1e-16_ohm_m2": 15.3}, "ground_state": {"method": "r²SCAN", "program": "dft", "energy_above_hull_meV_per_atom": 13, "magnetic_order": "none"}, "notes_on_the_results": {"notes": ["The plasma frequency is 6.76 eV along b, 5.72 at 9° from [10−1] and 4.99 at 15° from [101], with a root mean square of 5.87. On their own k-mesh, these sums have 0.34 states per eV and atom at the Fermi level.", "The resistivity times λ is 9.60 × 10⁻¹⁶ Ω m² along b, 12.6 at 20° from c and 15.3 at 20° from the normal to the bc plane, with a harmonic mean of 12.1."]}, "run_times": {"this_property": ["r²SCAN single point with band energies, 5 runs (9 atoms, 300 k-points): from 9 s (bands at 152 k-points) to 19 s (bands at 1,045 k-points) on 16 vCPUs (AMD EPYC), summing to 71 s.", "BoltzTraP2, band interpolation and Boltzmann transport, 3 runs (9 atoms, 6 bands): from 13 s (424 irreducible k-points) to 16 s (1,045 irreducible k-points) on 4 vCPUs (AMD EPYC), summing to 43 s.", "Together these used 22 vCPU-minutes."]}}